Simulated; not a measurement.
{"material": "amorphous Ti₀.₈Pr₀.₂O₁.₉ on GaN", "family": "amorphous insulators on GaN and silicon carbide", "design": {"channel": "GaN", "host": "Ti", "guest": "Pr", "share": 0.2, "nitrogen": 0}, "what": "one periodic stack of amorphous Ti₀.₈Pr₀.₂O₁.₉ and GaN(0001), with two interfaces", "formula": "Ga120Pr8Ti32H18N120O85", "method": "Quenched from the melt with the learned potential PET-MAD, and partly relaxed in r²SCAN (our DFT code) with the channel's inner planes held. The barriers use this stack's line-up, HSE06 edges for the channel, and dielectric-dependent PBE0 edges for the vibrating glass. The channel is two mirrored halves, whose backs are capped with hydrogen and face each other across a gap.", "check_against_measurements": {"summary": "Barriers for holes were compared with 18 photoemission values from three groups, mostly of simple oxides on GaN. A change of insulator within one group's values was 0.63 eV off, against 1.03 eV for predicting no change, but among the metal oxides alone it was hardly better than predicting no change. Barriers for electrons failed the same check (1.6 eV off, no better than no change), and oxynitrides, the interface's own dipole and the other properties are unchecked.", "properties": {"barrier for holes": {"bar": "missed, with an error in a change of 0.63 eV, where 0.5 was allowed and predicting no change gives 1.03", "least_change_taken_as_resolved": "0.65 eV"}}, "failed": {"barrier for electrons": "an error in a change of 1.63 eV, against a bar of 0.50 and 1.60 for predicting no change"}}, "known_limit": "Against 12 measured cases on GaN and SiC, ten of this method's conduction edges were within about 0.8 eV, as often high as low. MgO's was about 3 eV too low, and that of an oxide of Al and Ti 1.5 eV too high. So a change in the barrier for electrons between insulators was no better than predicting none. Where our DFT code holds a lanthanide's 4f shell in the core, it uses pslibrary's PAW files with an added f projector. That projector was set by agreement with VASP, so a repeat in VASP isn't wholly independent.", "caveats": ["The learned potential treated Pr as La. DFT has Pr with its 4f shell in the core, so the edges leave out any 4f levels.", "By our own rule, a cell is partly crystallised if its cations' strongest Bragg peak is over half a perfect crystal's. Glassy ones have 0.15 to 0.4 of it, and some lie between.", "The hybrid's gaps of these glasses can miss those of real films by about 2 eV either way. Silica's is 9.9 eV against a measured 8.9 (Afanas'ev and Stesmans, 2000), and MgO's barriers on GaN are 2.3 eV for holes and 0.1 for electrons, against a measured 1.2 and 2.8 (Supardan and colleagues, 2019)."], "against_photoemission": "This very pair wasn't compared. In the check's TiO₂ on GaN, the insulator's conduction edge over the channel's valence edge is 0.53 eV above one group's measured value, and the barrier for holes is 0.34 eV above one group's measured value. This design may miss by another amount.", "quench_ps": 13.8, "partly_crystallised": false, "strongest_bragg_peak_of_the_cations": 0.317, "barriers_ev": {"electrons": 0.678, "holes": 0.858}, "r2scan_gap_at_one_k_point_ev": 2.422, "largest_force_left_ev_angstrom": 0.286, "structure_from_learned_potential": {"lattice_angstrom": [[9.567, 5.524, 0.0], [-9.567, 5.524, 0.0], [0.0, 0.0, 46.898]], "sites_fractional": [["Ga", 0.9948, 0.4987, 0.598], ["Ga", 0.1622, 0.8353, 0.6017], ["Ga", 0.9981, 0.0036, 0.5996], ["Ga", 0.1622, 0.3329, 0.5968], ["Ga", 0.3291, 0.6629, 0.599], ["Ga", 0.3284, 0.1684, 0.5969], ["Ga", 0.4993, 0.5004, 0.5962], ["Ga", 0.6654, 0.8343, 0.5971], ["Ga", 0.5004, 0.003, 0.5962], ["Ga", 0.6647, 0.333, 0.5979], ["Ga", 0.8294, 0.6669, 0.5972], ["Ga", 0.8312, 0.1684, 0.5976], ["N", 0.1636, 0.6685, 0.5864], ["N", 0.3289, 0.9994, 0.5855], ["N", 0.1608, 0.1667, 0.5834], ["N", 0.3303, 0.4985, 0.5841], ["N", 0.4955, 0.831, 0.5848], ["N", 0.4989, 0.333, 0.5844], ["N", 0.6647, 0.6676, 0.5835], ["N", 0.8318, 0.002, 0.5844], ["N", 0.6669, 0.1695, 0.5833], ["N", 0.8303, 0.5009, 0.584], ["N", 0.9975, 0.8357, 0.5859], ["N", 0.9972, 0.3346, 0.5838], ["Ga", 0.1663, 0.6674, 0.5439], ["Ga", 0.3319, 0.9993, 0.5433], ["Ga", 0.1653, 0.1664, 0.5425], ["Ga", 0.3327, 0.4999, 0.5427], ["Ga", 0.4994, 0.8325, 0.543], ["Ga", 0.5002, 0.3331, 0.5427], ["Ga", 0.6668, 0.667, 0.5423], ["Ga", 0.8339, 0.0006, 0.543], ["Ga", 0.6674, 0.1675, 0.5423], ["Ga", 0.833, 0.4999, 0.5427], ["Ga", 0.0003, 0.8342, 0.5437], ["Ga", 0.9995, 0.3334, 0.5426], ["N", 0.0, 0.5, 0.5292], ["N", 0.1667, 0.8333, 0.5292], ["N", 0.0, 0.0, 0.5292], ["N", 0.1667, 0.3333, 0.5292], ["N", 0.3333, 0.6667, 0.5292], ["N", 0.3333, 0.1667, 0.5292], ["N", 0.5, 0.5, 0.5292], ["N", 0.6667, 0.8333, 0.5292], ["N", 0.5, 0.0, 0.5292], ["N", 0.6667, 0.3333, 0.5292], ["N", 0.8333, 0.6667, 0.5292], ["N", 0.8333, 0.1667, 0.5292], ["Ga", 0.0, 0.5, 0.4875], ["Ga", 0.1667, 0.8333, 0.4875], ["Ga", 0.0, 0.0, 0.4875], ["Ga", 0.1667, 0.3333, 0.4875], ["Ga", 0.3333, 0.6667, 0.4875], ["Ga", 0.3333, 0.1667, 0.4875], ["Ga", 0.5, 0.5, 0.4875], ["Ga", 0.6667, 0.8333, 0.4875], ["Ga", 0.5, 0.0, 0.4875], ["Ga", 0.6667, 0.3333, 0.4875], ["Ga", 0.8333, 0.6667, 0.4875], ["Ga", 0.8333, 0.1667, 0.4875], ["N", 0.1667, 0.6667, 0.4739], ["N", 0.3333, 1.0, 0.4739], ["N", 0.1667, 0.1667, 0.4739], ["N", 0.3333, 0.5, 0.4739], ["N", 0.5, 0.8333, 0.4739], ["N", 0.5, 0.3333, 0.4739], ["N", 0.6667, 0.6667, 0.4739], ["N", 0.8333, 1.0, 0.4739], ["N", 0.6667, 0.1667, 0.4739], ["N", 0.8333, 0.5, 0.4739], ["N", 0.0, 0.8333, 0.4739], ["N", 1.0, 0.3333, 0.4739], ["Ga", 0.1667, 0.6667, 0.4321], ["Ga", 0.3333, 1.0, 0.4321], ["Ga", 0.1667, 0.1667, 0.4321], ["Ga", 0.3333, 0.5, 0.4321], ["Ga", 0.5, 0.8333, 0.4321], ["Ga", 0.5, 0.3333, 0.4321], ["Ga", 0.6667, 0.6667, 0.4321], ["Ga", 0.8333, 1.0, 0.4321], ["Ga", 0.6667, 0.1667, 0.4321], ["Ga", 0.8333, 0.5, 0.4321], ["Ga", 0.0, 0.8333, 0.4321], ["Ga", 1.0, 0.3333, 0.4321], ["N", 0.0, 0.5, 0.4185], ["N", 0.1667, 0.8333, 0.4185], ["N", 0.0, 0.0, 0.4185], ["N", 0.1667, 0.3333, 0.4185], ["N", 0.3333, 0.6667, 0.4185], ["N", 0.3333, 0.1667, 0.4185], ["N", 0.5, 0.5, 0.4185], ["N", 0.6667, 0.8333, 0.4185], ["N", 0.5, 0.0, 0.4185], ["N", 0.6667, 0.3333, 0.4185], ["N", 0.8333, 0.6667, 0.4185], ["N", 0.8333, 0.1667, 0.4185], ["Ga", 0.0, 0.5, 0.3767], ["Ga", 0.1667, 0.8333, 0.3767], ["Ga", 0.0, 0.0, 0.3767], ["Ga", 0.1667, 0.3333, 0.3767], ["Ga", 0.3333, 0.6667, 0.3767], ["Ga", 0.3333, 0.1667, 0.3767], ["Ga", 0.5, 0.5, 0.3767], ["Ga", 0.6667, 0.8333, 0.3767], ["Ga", 0.5, 0.0, 0.3767], ["Ga", 0.6667, 0.3333, 0.3767], ["Ga", 0.8333, 0.6667, 0.3767], ["Ga", 0.8333, 0.1667, 0.3767], ["N", 0.1667, 0.6667, 0.3631], ["N", 0.3333, 1.0, 0.3631], ["N", 0.1667, 0.1667, 0.3631], ["N", 0.3333, 0.5, 0.3631], ["N", 0.5, 0.8333, 0.3631], ["N", 0.5, 0.3333, 0.3631], ["N", 0.6667, 0.6667, 0.3631], ["N", 0.8333, 1.0, 0.3631], ["N", 0.6667, 0.1667, 0.3631], ["N", 0.8333, 0.5, 0.3631], ["N", 0.0, 0.8333, 0.3631], ["N", 1.0, 0.3333, 0.3631], ["H", 0.3333, 1.0, 0.3414], ["H", 0.1667, 0.1667, 0.3414], ["H", 0.3333, 0.5, 0.3414], ["H", 0.5, 0.8333, 0.3414], ["H", 0.6667, 0.6667, 0.3414], ["H", 0.6667, 0.1667, 0.3414], ["H", 0.8333, 0.5, 0.3414], ["H", 0.0, 0.8333, 0.3414], ["H", 1.0, 0.3333, 0.3414], ["Ga", 0.0, 0.5007, 0.0007], ["Ga", 0.1661, 0.8333, 0.9989], ["Ga", 0.9997, 0.0047, 0.9977], ["Ga", 0.1689, 0.334, 0.0017], ["Ga", 0.3328, 0.6699, 0.9994], ["Ga", 0.3307, 0.1655, 0.0006], ["Ga", 0.499, 0.5012, 0.002], ["Ga", 0.6688, 0.8344, 0.0023], ["Ga", 0.4997, 0.0068, 0.0004], ["Ga", 0.6697, 0.3367, 0.9998], ["Ga", 0.8355, 0.6704, 0.0014], ["Ga", 0.8308, 0.1651, 0.9991], ["N", 0.1657, 0.6673, 0.0137], ["N", 0.3304, 0.9998, 0.0137], ["N", 0.1666, 0.1666, 0.0142], ["N", 0.3345, 0.5049, 0.014], ["N", 0.5004, 0.8377, 0.0128], ["N", 0.5005, 0.334, 0.0133], ["N", 0.6659, 0.6654, 0.0147], ["N", 0.8342, 0.0016, 0.014], ["N", 0.6682, 0.1711, 0.014], ["N", 0.8337, 0.502, 0.0139], ["N", 0.0016, 0.8378, 0.013], ["N", 0.9999, 0.3331, 0.0131], ["Ga", 0.1666, 0.6671, 0.0552], ["Ga", 0.3326, 0.9996, 0.0553], ["Ga", 0.1662, 0.1658, 0.0555], ["Ga", 0.3334, 0.5011, 0.0557], ["Ga", 0.4997, 0.834, 0.0551], ["Ga", 0.5003, 0.333, 0.0554], ["Ga", 0.6669, 0.6664, 0.0561], ["Ga", 0.8346, 0.0009, 0.0553], ["Ga", 0.6674, 0.1673, 0.0553], ["Ga", 0.8333, 0.5, 0.0555], ["Ga", 0.001, 0.8349, 0.0548], ["Ga", 0.9995, 0.3329, 0.0551], ["N", 0.0, 0.5, 0.069], ["N", 0.1667, 0.8333, 0.069], ["N", 0.0, 0.0, 0.069], ["N", 0.1667, 0.3333, 0.069], ["N", 0.3333, 0.6667, 0.069], ["N", 0.3333, 0.1667, 0.069], ["N", 0.5, 0.5, 0.069], ["N", 0.6667, 0.8333, 0.069], ["N", 0.5, 0.0, 0.069], ["N", 0.6667, 0.3333, 0.069], ["N", 0.8333, 0.6667, 0.069], ["N", 0.8333, 0.1667, 0.069], ["Ga", 0.0, 0.5, 0.1108], ["Ga", 0.1667, 0.8333, 0.1108], ["Ga", 0.0, 0.0, 0.1108], ["Ga", 0.1667, 0.3333, 0.1108], ["Ga", 0.3333, 0.6667, 0.1108], ["Ga", 0.3333, 0.1667, 0.1108], ["Ga", 0.5, 0.5, 0.1108], ["Ga", 0.6667, 0.8333, 0.1108], ["Ga", 0.5, 0.0, 0.1108], ["Ga", 0.6667, 0.3333, 0.1108], ["Ga", 0.8333, 0.6667, 0.1108], ["Ga", 0.8333, 0.1667, 0.1108], ["N", 0.1667, 0.6667, 0.1244], ["N", 0.3333, 1.0, 0.1244], ["N", 0.1667, 0.1667, 0.1244], ["N", 0.3333, 0.5, 0.1244], ["N", 0.5, 0.8333, 0.1244], ["N", 0.5, 0.3333, 0.1244], ["N", 0.6667, 0.6667, 0.1244], ["N", 0.8333, 1.0, 0.1244], ["N", 0.6667, 0.1667, 0.1244], ["N", 0.8333, 0.5, 0.1244], ["N", 0.0, 0.8333, 0.1244], ["N", 1.0, 0.3333, 0.1244], ["Ga", 0.1667, 0.6667, 0.1661], ["Ga", 0.3333, 1.0, 0.1661], ["Ga", 0.1667, 0.1667, 0.1661], ["Ga", 0.3333, 0.5, 0.1661], ["Ga", 0.5, 0.8333, 0.1661], ["Ga", 0.5, 0.3333, 0.1661], ["Ga", 0.6667, 0.6667, 0.1661], ["Ga", 0.8333, 1.0, 0.1661], ["Ga", 0.6667, 0.1667, 0.1661], ["Ga", 0.8333, 0.5, 0.1661], ["Ga", 0.0, 0.8333, 0.1661], ["Ga", 1.0, 0.3333, 0.1661], ["N", 0.0, 0.5, 0.1798], ["N", 0.1667, 0.8333, 0.1798], ["N", 0.0, 0.0, 0.1798], ["N", 0.1667, 0.3333, 0.1798], ["N", 0.3333, 0.6667, 0.1798], ["N", 0.3333, 0.1667, 0.1798], ["N", 0.5, 0.5, 0.1798], ["N", 0.6667, 0.8333, 0.1798], ["N", 0.5, 0.0, 0.1798], ["N", 0.6667, 0.3333, 0.1798], ["N", 0.8333, 0.6667, 0.1798], ["N", 0.8333, 0.1667, 0.1798], ["Ga", 0.0, 0.5, 0.2215], ["Ga", 0.1667, 0.8333, 0.2215], ["Ga", 0.0, 0.0, 0.2215], ["Ga", 0.1667, 0.3333, 0.2215], ["Ga", 0.3333, 0.6667, 0.2215], ["Ga", 0.3333, 0.1667, 0.2215], ["Ga", 0.5, 0.5, 0.2215], ["Ga", 0.6667, 0.8333, 0.2215], ["Ga", 0.5, 0.0, 0.2215], ["Ga", 0.6667, 0.3333, 0.2215], ["Ga", 0.8333, 0.6667, 0.2215], ["Ga", 0.8333, 0.1667, 0.2215], ["N", 0.1667, 0.6667, 0.2352], ["N", 0.3333, 1.0, 0.2352], ["N", 0.1667, 0.1667, 0.2352], ["N", 0.3333, 0.5, 0.2352], ["N", 0.5, 0.8333, 0.2352], ["N", 0.5, 0.3333, 0.2352], ["N", 0.6667, 0.6667, 0.2352], ["N", 0.8333, 1.0, 0.2352], ["N", 0.6667, 0.1667, 0.2352], ["N", 0.8333, 0.5, 0.2352], ["N", 0.0, 0.8333, 0.2352], ["N", 1.0, 0.3333, 0.2352], ["H", 0.3333, 1.0, 0.2569], ["H", 0.1667, 0.1667, 0.2569], ["H", 0.3333, 0.5, 0.2569], ["H", 0.5, 0.8333, 0.2569], ["H", 0.6667, 0.6667, 0.2569], ["H", 0.6667, 0.1667, 0.2569], ["H", 0.8333, 0.5, 0.2569], ["H", 0.0, 0.8333, 0.2569], ["H", 1.0, 0.3333, 0.2569], ["O", 0.8929, 0.2958, 0.7936], ["O", 0.4947, 0.505, 0.96], ["O", 0.6908, 0.547, 0.6833], ["O", 0.504, 0.6784, 0.7784], ["Ti", 0.9989, 0.4464, 0.8185], ["O", 0.3277, 0.2174, 0.8024], ["Ti", 0.1827, 0.1748, 0.6615], ["Ti", 0.387, 0.1362, 0.7103], ["O", 0.5763, 0.1373, 0.9111], ["O", 0.8273, 0.5056, 0.7281], ["O", 0.3215, 0.6818, 0.9602], ["O", 0.8028, 0.637, 0.6367], ["O", 0.6337, 0.7316, 0.9109], ["O", 0.0356, 0.844, 0.7743], ["Ti", 0.1135, 0.8388, 0.6792], ["O", 0.7113, 0.3309, 0.8258], ["Ti", 0.3652, 0.5076, 0.658], ["Ti", 0.0057, 0.3393, 0.6599], ["O", 0.0031, 0.0329, 0.639], ["O", 0.2283, 0.0061, 0.8962], ["O", 0.261, 0.3753, 0.7738], ["O", 0.4322, 0.7607, 0.8275], ["O", 0.2241, 0.0598, 0.6845], ["Ti", 0.0283, 0.5601, 0.8865], ["Ti", 0.5206, 0.1983, 0.9401], ["O", 0.9028, 0.9907, 0.7471], ["O", 0.3181, 0.7734, 0.7763], ["Ti", 0.2103, 0.7086, 0.9365], ["Pr", 0.0062, 0.2222, 0.7574], ["Ti", 0.3456, 0.6562, 0.7973], ["O", 0.1042, 0.4715, 0.6857], ["O", 0.1515, 0.8421, 0.6408], ["O", 0.3317, 0.644, 0.6384], ["Ti", 0.8224, 0.5008, 0.6583], ["O", 0.3021, 0.2107, 0.7357], ["O", 0.0072, 0.0199, 0.9593], ["Ti", 0.9376, 0.8428, 0.7453], ["O", 0.9678, 0.4185, 0.8576], ["O", 0.8372, 0.1749, 0.6375], ["Pr", 0.6548, 0.8973, 0.7479], ["Ti", 0.6373, 0.6256, 0.7807], ["O", 0.2586, 0.3399, 0.909], ["O", 0.6891, 0.0356, 0.8438], ["O", 0.5041, 0.104, 0.6837], ["O", 0.6759, 0.3502, 0.9587], ["O", 0.8039, 0.3317, 0.6831], ["O", 0.9843, 0.4975, 0.9609], ["O", 0.6486, 0.0178, 0.7887], ["Pr", 0.445, 0.8419, 0.6707], ["O", 0.7402, 0.6945, 0.7437], ["O", 0.6714, 0.8091, 0.9632], ["O", 0.8849, 0.8205, 0.8814], ["O", 0.6724, 0.3272, 0.6377], ["Ti", 0.3799, 0.3129, 0.7661], ["O", 0.1665, 0.8237, 0.9595], ["Pr", 0.0359, 0.8998, 0.9255], ["O", 0.4895, 0.0908, 0.8063], ["Ti", 0.2998, 0.8177, 0.7377], ["Ti", 0.3897, 0.3469, 0.8801], ["O", 0.3479, 0.1856, 0.9605], ["O", 0.0191, 0.8454, 0.7119], ["O", 0.4657, 0.3107, 0.9156], ["Ti", 0.8407, 0.0146, 0.6632], ["O", 0.9732, 0.6275, 0.6804], ["O", 0.1189, 0.724, 0.8655], ["O", 0.6682, 0.2845, 0.7636], ["Ti", 0.6525, 0.1653, 0.66], ["O", 0.1885, 0.4841, 0.8133], ["O", 0.362, 0.0086, 0.7361], ["O", 0.3238, 0.8276, 0.9093], ["O", 0.7735, 0.7532, 0.8006], ["O", 0.1472, 0.5421, 0.9088], ["O", 0.0512, 0.1759, 0.8061], ["O", 0.0081, 0.6672, 0.9183], ["O", 0.7297, 0.5685, 0.9155], ["O", 0.2994, 0.3466, 0.6788], ["O", 0.257, 0.2992, 0.8524], ["O", 0.8276, 0.1244, 0.9028], ["O", 0.9568, 0.4659, 0.6369], ["Ti", 0.7433, 0.2816, 0.7266], ["O", 0.5657, 0.4744, 0.8065], ["Ti", 0.6692, 0.5032, 0.7217], ["O", 0.9906, 0.1756, 0.68], ["O", 0.8218, 0.6633, 0.9615], ["Ti", 0.3726, 0.115, 0.8298], ["Pr", 0.6452, 0.9724, 0.9309], ["O", 0.9415, 0.3651, 0.7329], ["Ti", 0.6279, 0.4363, 0.8382], ["O", 0.8584, 0.4089, 0.9087], ["Pr", 0.9833, 0.787, 0.8233], ["Ti", 0.7266, 0.6641, 0.8843], ["Ti", 0.6558, 0.657, 0.9437], ["Ti", 0.2124, 0.3059, 0.8146], ["O", 0.2492, 0.8213, 0.6945], ["O", 0.5041, 0.5207, 0.6356], ["O", 0.5037, 0.6517, 0.6799], ["O", 0.572, 0.3061, 0.7157], ["Ti", 0.3427, 0.3379, 0.9423], ["O", 0.5349, 0.5119, 0.8677], ["O", 0.5362, 0.4654, 0.7519], ["O", 0.2093, 0.9707, 0.8384], ["O", 0.2981, 0.1931, 0.634], ["O", 0.5338, 0.0235, 0.6344], ["O", 0.1528, 0.3522, 0.6369], ["Ti", 0.8539, 0.5149, 0.9383], ["Pr", 0.0051, 0.2905, 0.9299], ["Ti", 0.6945, 0.2109, 0.7938], ["O", 0.7852, 0.5808, 0.8534], ["O", 0.9985, 0.5936, 0.8082], ["Ti", 0.274, 0.8997, 0.8769], ["O", 0.481, 0.2645, 0.8564], ["O", 0.4399, 0.9989, 0.8558], ["Ti", 0.0094, 0.5295, 0.7119], ["O", 0.7345, 0.1217, 0.7328], ["O", 0.6911, 0.8366, 0.6361], ["O", 0.8201, 0.1525, 0.9604], ["O", 0.4445, 0.8114, 0.7229], ["O", 0.1963, 0.3351, 0.9628], ["Pr", 0.7281, 0.2194, 0.8726], ["O", 0.7967, 0.8465, 0.6827], ["Ti", 0.5364, 0.9551, 0.8247], ["O", 0.507, 0.0477, 0.9619], ["O", 0.1321, 0.6474, 0.7357], ["O", 0.6894, 0.0225, 0.6777], ["Ti", 0.6786, 0.6946, 0.6622]]}, "structure_after_r2scan": {"lattice_angstrom": [[9.567, 5.524, 0.0], [-9.567, 5.524, 0.0], [0.0, 0.0, 46.898]], "sites_fractional": [["Ga", 0.9973, 0.4973, 0.598], ["Ga", 0.1641, 0.834, 0.6023], ["Ga", 0.001, 0.0026, 0.5995], ["Ga", 0.1649, 0.3324, 0.597], ["Ga", 0.3321, 0.6621, 0.5996], ["Ga", 0.3308, 0.1672, 0.5973], ["Ga", 0.5015, 0.4993, 0.5964], ["Ga", 0.6684, 0.8332, 0.5977], ["Ga", 0.5026, 0.001, 0.5967], ["Ga", 0.6666, 0.331, 0.5983], ["Ga", 0.8316, 0.6647, 0.5976], ["Ga", 0.8335, 0.1672, 0.5978], ["N", 0.1663, 0.6675, 0.5867], ["N", 0.3313, 0.9982, 0.5858], ["N", 0.1639, 0.1665, 0.5836], ["N", 0.333, 0.4982, 0.5842], ["N", 0.4985, 0.8297, 0.5851], ["N", 0.5012, 0.332, 0.5845], ["N", 0.6673, 0.6667, 0.5838], ["N", 0.8341, 0.0009, 0.5846], ["N", 0.6688, 0.1679, 0.5836], ["N", 0.8322, 0.4989, 0.5842], ["N", 0.9994, 0.834, 0.586], ["N", 0.9995, 0.3334, 0.5839], ["Ga", 0.1668, 0.6675, 0.5441], ["Ga", 0.3322, 0.9991, 0.5436], ["Ga", 0.1657, 0.1665, 0.5426], ["Ga", 0.333, 0.5, 0.5428], ["Ga", 0.4997, 0.8323, 0.5432], ["Ga", 0.5005, 0.333, 0.5428], ["Ga", 0.6672, 0.667, 0.5425], ["Ga", 0.834, 0.0004, 0.5431], ["Ga", 0.6675, 0.1673, 0.5425], ["Ga", 0.8331, 0.4997, 0.5429], ["Ga", 0.0005, 0.8339, 0.5438], ["Ga", 0.9998, 0.3333, 0.5427], ["N", 0.0, 0.5, 0.5292], ["N", 0.1667, 0.8333, 0.5292], ["N", 0.0, 0.0, 0.5292], ["N", 0.1667, 0.3333, 0.5292], ["N", 0.3333, 0.6667, 0.5292], ["N", 0.3333, 0.1667, 0.5292], ["N", 0.5, 0.5, 0.5292], ["N", 0.6667, 0.8333, 0.5292], ["N", 0.5, 0.0, 0.5292], ["N", 0.6667, 0.3333, 0.5292], ["N", 0.8333, 0.6667, 0.5292], ["N", 0.8333, 0.1667, 0.5292], ["Ga", 0.0, 0.5, 0.4875], ["Ga", 0.1667, 0.8333, 0.4875], ["Ga", 0.0, 0.0, 0.4875], ["Ga", 0.1667, 0.3333, 0.4875], ["Ga", 0.3333, 0.6667, 0.4875], ["Ga", 0.3333, 0.1667, 0.4875], ["Ga", 0.5, 0.5, 0.4875], ["Ga", 0.6667, 0.8333, 0.4875], ["Ga", 0.5, 0.0, 0.4875], ["Ga", 0.6667, 0.3333, 0.4875], ["Ga", 0.8333, 0.6667, 0.4875], ["Ga", 0.8333, 0.1667, 0.4875], ["N", 0.1667, 0.6667, 0.4739], ["N", 0.3333, 1.0, 0.4739], ["N", 0.1667, 0.1667, 0.4739], ["N", 0.3333, 0.5, 0.4739], ["N", 0.5, 0.8333, 0.4739], ["N", 0.5, 0.3333, 0.4739], ["N", 0.6667, 0.6667, 0.4739], ["N", 0.8333, 1.0, 0.4739], ["N", 0.6667, 0.1667, 0.4739], ["N", 0.8333, 0.5, 0.4739], ["N", 0.0, 0.8333, 0.4739], ["N", 1.0, 0.3333, 0.4739], ["Ga", 0.1667, 0.6667, 0.4321], ["Ga", 0.3333, 1.0, 0.4321], ["Ga", 0.1667, 0.1667, 0.4321], ["Ga", 0.3333, 0.5, 0.4321], ["Ga", 0.5, 0.8333, 0.4321], ["Ga", 0.5, 0.3333, 0.4321], ["Ga", 0.6667, 0.6667, 0.4321], ["Ga", 0.8333, 1.0, 0.4321], ["Ga", 0.6667, 0.1667, 0.4321], ["Ga", 0.8333, 0.5, 0.4321], ["Ga", 0.0, 0.8333, 0.4321], ["Ga", 1.0, 0.3333, 0.4321], ["N", 0.0, 0.5, 0.4185], ["N", 0.1667, 0.8333, 0.4185], ["N", 0.0, 0.0, 0.4185], ["N", 0.1667, 0.3333, 0.4185], ["N", 0.3333, 0.6667, 0.4185], ["N", 0.3333, 0.1667, 0.4185], ["N", 0.5, 0.5, 0.4185], ["N", 0.6667, 0.8333, 0.4185], ["N", 0.5, 0.0, 0.4185], ["N", 0.6667, 0.3333, 0.4185], ["N", 0.8333, 0.6667, 0.4185], ["N", 0.8333, 0.1667, 0.4185], ["Ga", 0.0, 0.5, 0.3767], ["Ga", 0.1667, 0.8333, 0.3767], ["Ga", 0.0, 0.0, 0.3767], ["Ga", 0.1667, 0.3333, 0.3767], ["Ga", 0.3333, 0.6667, 0.3767], ["Ga", 0.3333, 0.1667, 0.3767], ["Ga", 0.5, 0.5, 0.3767], ["Ga", 0.6667, 0.8333, 0.3767], ["Ga", 0.5, 0.0, 0.3767], ["Ga", 0.6667, 0.3333, 0.3767], ["Ga", 0.8333, 0.6667, 0.3767], ["Ga", 0.8333, 0.1667, 0.3767], ["N", 0.1667, 0.6667, 0.3631], ["N", 0.3333, 1.0, 0.3631], ["N", 0.1667, 0.1667, 0.3631], ["N", 0.3333, 0.5, 0.3631], ["N", 0.5, 0.8333, 0.3631], ["N", 0.5, 0.3333, 0.3631], ["N", 0.6667, 0.6667, 0.3631], ["N", 0.8333, 1.0, 0.3631], ["N", 0.6667, 0.1667, 0.3631], ["N", 0.8333, 0.5, 0.3631], ["N", 0.0, 0.8333, 0.3631], ["N", 1.0, 0.3333, 0.3631], ["H", 0.3333, 1.0, 0.3414], ["H", 0.1667, 0.1667, 0.3414], ["H", 0.3333, 0.5, 0.3414], ["H", 0.5, 0.8333, 0.3414], ["H", 0.6667, 0.6667, 0.3414], ["H", 0.6667, 0.1667, 0.3414], ["H", 0.8333, 0.5, 0.3414], ["H", 0.0, 0.8333, 0.3414], ["H", 1.0, 0.3333, 0.3414], ["Ga", 0.0005, 0.5002, 0.0004], ["Ga", 0.166, 0.8325, 0.9985], ["Ga", 0.9995, 0.003, 0.9972], ["Ga", 0.1697, 0.3328, 0.0011], ["Ga", 0.332, 0.6682, 0.9997], ["Ga", 0.3312, 0.1651, 0.0004], ["Ga", 0.4993, 0.5005, 0.0014], ["Ga", 0.6684, 0.8336, 0.002], ["Ga", 0.5001, 0.0056, 0.0001], ["Ga", 0.6692, 0.3353, 0.9997], ["Ga", 0.8356, 0.6699, 0.0011], ["Ga", 0.8317, 0.1649, 0.9993], ["N", 0.1656, 0.6671, 0.0138], ["N", 0.3308, 0.999, 0.0134], ["N", 0.1665, 0.1653, 0.014], ["N", 0.3349, 0.5033, 0.0138], ["N", 0.5, 0.8365, 0.0129], ["N", 0.501, 0.3339, 0.0133], ["N", 0.6661, 0.6647, 0.0145], ["N", 0.8344, 0.0005, 0.0139], ["N", 0.6685, 0.1704, 0.014], ["N", 0.8339, 0.5013, 0.0137], ["N", 0.0018, 0.8367, 0.0129], ["N", 0.0014, 0.3332, 0.013], ["Ga", 0.1664, 0.6671, 0.0552], ["Ga", 0.3326, 0.9995, 0.0551], ["Ga", 0.1661, 0.1656, 0.0552], ["Ga", 0.3334, 0.5007, 0.0555], ["Ga", 0.4998, 0.834, 0.055], ["Ga", 0.5003, 0.3331, 0.0552], ["Ga", 0.6668, 0.6663, 0.0559], ["Ga", 0.8346, 0.0007, 0.0551], ["Ga", 0.6673, 0.1673, 0.0553], ["Ga", 0.8332, 0.5, 0.0553], ["Ga", 0.001, 0.8348, 0.0546], ["Ga", 0.9999, 0.3331, 0.055], ["N", 0.0, 0.5, 0.069], ["N", 0.1667, 0.8333, 0.069], ["N", 0.0, 0.0, 0.069], ["N", 0.1667, 0.3333, 0.069], ["N", 0.3333, 0.6667, 0.069], ["N", 0.3333, 0.1667, 0.069], ["N", 0.5, 0.5, 0.069], ["N", 0.6667, 0.8333, 0.069], ["N", 0.5, 0.0, 0.069], ["N", 0.6667, 0.3333, 0.069], ["N", 0.8333, 0.6667, 0.069], ["N", 0.8333, 0.1667, 0.069], ["Ga", 0.0, 0.5, 0.1108], ["Ga", 0.1667, 0.8333, 0.1108], ["Ga", 0.0, 0.0, 0.1108], ["Ga", 0.1667, 0.3333, 0.1108], ["Ga", 0.3333, 0.6667, 0.1108], ["Ga", 0.3333, 0.1667, 0.1108], ["Ga", 0.5, 0.5, 0.1108], ["Ga", 0.6667, 0.8333, 0.1108], ["Ga", 0.5, 0.0, 0.1108], ["Ga", 0.6667, 0.3333, 0.1108], ["Ga", 0.8333, 0.6667, 0.1108], ["Ga", 0.8333, 0.1667, 0.1108], ["N", 0.1667, 0.6667, 0.1244], ["N", 0.3333, 1.0, 0.1244], ["N", 0.1667, 0.1667, 0.1244], ["N", 0.3333, 0.5, 0.1244], ["N", 0.5, 0.8333, 0.1244], ["N", 0.5, 0.3333, 0.1244], ["N", 0.6667, 0.6667, 0.1244], ["N", 0.8333, 1.0, 0.1244], ["N", 0.6667, 0.1667, 0.1244], ["N", 0.8333, 0.5, 0.1244], ["N", 0.0, 0.8333, 0.1244], ["N", 1.0, 0.3333, 0.1244], ["Ga", 0.1667, 0.6667, 0.1661], ["Ga", 0.3333, 1.0, 0.1661], ["Ga", 0.1667, 0.1667, 0.1661], ["Ga", 0.3333, 0.5, 0.1661], ["Ga", 0.5, 0.8333, 0.1661], ["Ga", 0.5, 0.3333, 0.1661], ["Ga", 0.6667, 0.6667, 0.1661], ["Ga", 0.8333, 1.0, 0.1661], ["Ga", 0.6667, 0.1667, 0.1661], ["Ga", 0.8333, 0.5, 0.1661], ["Ga", 0.0, 0.8333, 0.1661], ["Ga", 1.0, 0.3333, 0.1661], ["N", 0.0, 0.5, 0.1798], ["N", 0.1667, 0.8333, 0.1798], ["N", 0.0, 0.0, 0.1798], ["N", 0.1667, 0.3333, 0.1798], ["N", 0.3333, 0.6667, 0.1798], ["N", 0.3333, 0.1667, 0.1798], ["N", 0.5, 0.5, 0.1798], ["N", 0.6667, 0.8333, 0.1798], ["N", 0.5, 0.0, 0.1798], ["N", 0.6667, 0.3333, 0.1798], ["N", 0.8333, 0.6667, 0.1798], ["N", 0.8333, 0.1667, 0.1798], ["Ga", 0.0, 0.5, 0.2215], ["Ga", 0.1667, 0.8333, 0.2215], ["Ga", 0.0, 0.0, 0.2215], ["Ga", 0.1667, 0.3333, 0.2215], ["Ga", 0.3333, 0.6667, 0.2215], ["Ga", 0.3333, 0.1667, 0.2215], ["Ga", 0.5, 0.5, 0.2215], ["Ga", 0.6667, 0.8333, 0.2215], ["Ga", 0.5, 0.0, 0.2215], ["Ga", 0.6667, 0.3333, 0.2215], ["Ga", 0.8333, 0.6667, 0.2215], ["Ga", 0.8333, 0.1667, 0.2215], ["N", 0.1667, 0.6667, 0.2352], ["N", 0.3333, 1.0, 0.2352], ["N", 0.1667, 0.1667, 0.2352], ["N", 0.3333, 0.5, 0.2352], ["N", 0.5, 0.8333, 0.2352], ["N", 0.5, 0.3333, 0.2352], ["N", 0.6667, 0.6667, 0.2352], ["N", 0.8333, 1.0, 0.2352], ["N", 0.6667, 0.1667, 0.2352], ["N", 0.8333, 0.5, 0.2352], ["N", 0.0, 0.8333, 0.2352], ["N", 1.0, 0.3333, 0.2352], ["H", 0.3333, 1.0, 0.2569], ["H", 0.1667, 0.1667, 0.2569], ["H", 0.3333, 0.5, 0.2569], ["H", 0.5, 0.8333, 0.2569], ["H", 0.6667, 0.6667, 0.2569], ["H", 0.6667, 0.1667, 0.2569], ["H", 0.8333, 0.5, 0.2569], ["H", 0.0, 0.8333, 0.2569], ["H", 1.0, 0.3333, 0.2569], ["O", 0.8976, 0.2901, 0.7937], ["O", 0.4974, 0.5034, 0.9597], ["O", 0.698, 0.5424, 0.6838], ["O", 0.5164, 0.6717, 0.7819], ["Ti", 0.0115, 0.4357, 0.819], ["O", 0.3179, 0.1926, 0.8024], ["Ti", 0.189, 0.1693, 0.6622], ["Ti", 0.3939, 0.1237, 0.7106], ["O", 0.5813, 0.1341, 0.9111], ["O", 0.8347, 0.4999, 0.729], ["O", 0.3136, 0.6704, 0.9608], ["O", 0.8069, 0.6304, 0.6369], ["O", 0.649, 0.7363, 0.9102], ["O", 0.0261, 0.8366, 0.7788], ["Ti", 0.122, 0.8315, 0.6804], ["O", 0.7144, 0.3237, 0.8251], ["Ti", 0.3721, 0.5047, 0.6582], ["Ti", 0.0112, 0.3323, 0.6603], ["O", 0.0099, 0.031, 0.6387], ["O", 0.2335, 0.0002, 0.8979], ["O", 0.2612, 0.3553, 0.7737], ["O", 0.4312, 0.7548, 0.8295], ["O", 0.2307, 0.054, 0.6855], ["Ti", 0.0252, 0.5522, 0.8862], ["Ti", 0.5217, 0.1931, 0.9397], ["O", 0.9089, 0.9834, 0.7484], ["O", 0.336, 0.7689, 0.7761], ["Ti", 0.2065, 0.6993, 0.9365], ["Pr", 0.0094, 0.2146, 0.7585], ["Ti", 0.355, 0.6514, 0.799], ["O", 0.107, 0.4646, 0.6861], ["O", 0.1513, 0.8371, 0.6413], ["O", 0.3416, 0.6435, 0.6388], ["Ti", 0.8319, 0.4947, 0.6584], ["O", 0.3226, 0.2027, 0.7367], ["O", 0.0036, 0.0106, 0.9587], ["Ti", 0.9464, 0.8376, 0.7472], ["O", 0.9718, 0.4086, 0.8581], ["O", 0.8421, 0.1726, 0.6377], ["Pr", 0.6616, 0.8859, 0.7507], ["Ti", 0.6399, 0.6056, 0.7824], ["O", 0.2696, 0.3478, 0.9081], ["O", 0.6928, 0.0273, 0.8454], ["O", 0.5152, 0.0941, 0.6847], ["O", 0.6758, 0.3467, 0.9588], ["O", 0.8111, 0.3256, 0.683], ["O", 0.9845, 0.4943, 0.9607], ["O", 0.6535, 0.0085, 0.7904], ["Pr", 0.4609, 0.8384, 0.6713], ["O", 0.7511, 0.6953, 0.7482], ["O", 0.6658, 0.8068, 0.9631], ["O", 0.8924, 0.8052, 0.8792], ["O", 0.6778, 0.3213, 0.638], ["Ti", 0.3911, 0.3054, 0.7678], ["O", 0.1624, 0.8177, 0.9591], ["Pr", 0.034, 0.8879, 0.9249], ["O", 0.4938, 0.0826, 0.8074], ["Ti", 0.314, 0.8082, 0.7373], ["Ti", 0.3977, 0.3466, 0.8796], ["O", 0.3531, 0.1865, 0.9607], ["O", 0.0368, 0.836, 0.7147], ["O", 0.4656, 0.3034, 0.9149], ["Ti", 0.8475, 0.0046, 0.6632], ["O", 0.9792, 0.6214, 0.6812], ["O", 0.1229, 0.7179, 0.8665], ["O", 0.6734, 0.2782, 0.7637], ["Ti", 0.6613, 0.1604, 0.6599], ["O", 0.2002, 0.4737, 0.8135], ["O", 0.3718, 0.9967, 0.7365], ["O", 0.3244, 0.8189, 0.9102], ["O", 0.7576, 0.6914, 0.8099], ["O", 0.1438, 0.5351, 0.909], ["O", 0.047, 0.1699, 0.8076], ["O", 0.004, 0.6588, 0.9182], ["O", 0.7256, 0.5597, 0.9158], ["O", 0.3028, 0.342, 0.6791], ["O", 0.2626, 0.283, 0.8524], ["O", 0.8363, 0.1264, 0.9023], ["O", 0.9635, 0.4647, 0.637], ["Ti", 0.7518, 0.2722, 0.7272], ["O", 0.5455, 0.4325, 0.8032], ["Ti", 0.6722, 0.4891, 0.7218], ["O", 0.9992, 0.1707, 0.6796], ["O", 0.8224, 0.6632, 0.9613], ["Ti", 0.376, 0.1078, 0.8307], ["Pr", 0.6564, 0.9776, 0.9308], ["O", 0.9486, 0.3587, 0.7332], ["Ti", 0.6349, 0.4314, 0.8365], ["O", 0.8573, 0.4008, 0.909], ["Pr", 0.9883, 0.7688, 0.8275], ["Ti", 0.7293, 0.6532, 0.8835], ["Ti", 0.6593, 0.6581, 0.9433], ["Ti", 0.214, 0.2897, 0.8147], ["O", 0.2606, 0.8127, 0.694], ["O", 0.5093, 0.5145, 0.6358], ["O", 0.5128, 0.6463, 0.68], ["O", 0.583, 0.2988, 0.7154], ["Ti", 0.3461, 0.3375, 0.9417], ["O", 0.541, 0.5119, 0.8658], ["O", 0.5399, 0.4613, 0.7506], ["O", 0.2137, 0.9607, 0.8401], ["O", 0.3047, 0.1866, 0.6348], ["O", 0.5397, 0.0164, 0.6348], ["O", 0.1595, 0.3511, 0.6369], ["Ti", 0.8503, 0.5074, 0.9379], ["Pr", 0.0075, 0.2944, 0.9298], ["Ti", 0.6991, 0.202, 0.7937], ["O", 0.7916, 0.5542, 0.8573], ["O", 0.0159, 0.5861, 0.8099], ["Ti", 0.2792, 0.8958, 0.8778], ["O", 0.494, 0.2656, 0.8559], ["O", 0.4466, 0.9979, 0.8575], ["Ti", 0.0171, 0.5256, 0.7128], ["O", 0.7454, 0.1146, 0.7354], ["O", 0.6977, 0.8331, 0.6366], ["O", 0.8241, 0.1542, 0.9607], ["O", 0.4608, 0.8048, 0.7228], ["O", 0.1974, 0.3305, 0.9623], ["Pr", 0.7311, 0.2171, 0.8722], ["O", 0.81, 0.8396, 0.6823], ["Ti", 0.5405, 0.9494, 0.8262], ["O", 0.5104, 0.0433, 0.9617], ["O", 0.1446, 0.6386, 0.7365], ["O", 0.7015, 0.0189, 0.6781], ["Ti", 0.6866, 0.6857, 0.6623]]}, "definitions": "The barrier for holes is the channel's valence edge less the insulator's, and that for electrons is the insulator's conduction edge less the channel's. By our own rule, the glass's valence edge passes over one filled level for every 20 anions, which in oxides usually puts it 0.2 to 0.7 eV under the highest, and with nitrogen can put it further. Its conduction edge passes over up to as many empty levels that are spread over fewer than ten atoms.", "run_times": ["r²SCAN and HSE06 on the channel's crystal in our DFT code (4 atoms): 11 s on 16 vCPUs (Intel Xeon).", "melt, quench and vibrations of the glass with PET-MAD, 6 runs (116 atoms): 2,429 to 2,901 s each on 4 vCPUs (AMD EPYC).", "r²SCAN relaxation of the glass in our DFT code, 6 runs (116 atoms): 364 to 1,298 s each on 16 vCPUs (Intel Xeon).", "levels of the glass in our DFT code, once with HSE06 and twice with dielectric-dependent PBE0, 6 runs (116 atoms): 643 to 965 s each on 16 vCPUs (Intel Xeon).", "melt and quench of the insulator on the channel with PET-MAD, 10 runs (293 atoms): 763 to 1,952 s each on 16 vCPUs (AMD EPYC, Intel Xeon).", "r²SCAN relaxation of the stack in our DFT code, 10 runs (383 atoms): 670 to 1,276 s each on 16 vCPUs (Intel Xeon)."]}